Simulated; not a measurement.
{"formula": "Li3TaO4", "space_group": "P2/c", "property": "thermal expansion", "method": {"name": "the quasi-harmonic approximation to first order (Grüneisen's relation), by finite displacements in r²SCAN", "program": "The DFT code for the forces and stresses, with our own scripts for the phonons and their sums", "known_error": "In our test of r²SCAN on 31 insulators without moments, mostly simple and all bonded in three dimensions, the mean coefficient near 300 K was typically 9% from the measured one, and nine in ten were within 20%, while the seven whose axes were compared, all uniaxial, were typically 1 × 10⁻⁶/K off along an axis and 4 at worst, which a crystal that expands more may exceed."}, "notes": ["The phonons are frozen waves at 4 special wavevectors, in supercells of up to 96 atoms, with the crystal pulled and pushed by up to 0.8%.", "The modes and the stiffness are kept as at 0 K, so above 300 K a real crystal's coefficient usually rises further than these do.", "The full quasi-harmonic approximation, which lets the crystal soften as it swells, tends to overshoot in insulators. Here the full approximation takes each frequency as a straight line in the strain. In our test on seven cubic crystals, a fifth to a third of its rise over the first-order value came from that simplification.", "The listed modes are at the volume of 0 K, and their Grüneisen parameters are for pressure from all sides. A single mode's is less sure than a group's, above all at a low frequency.", "Left out are defects, melting and other changes of phase, and any anharmonicity beyond the modes' shift with strain.", "A mean coefficient is over the directions, and at one temperature unless a range is named. The bulk moduli are Reuss's bound. Those at 0 and 300 K are the static lattice's at those temperatures' volumes, so they have only the softening that comes from swelling. The modes are grouped by frequency, and their Grüneisen parameters are weighted by heat capacity. Those, the thermal pressures and any compliances are at the volume of 0 K with zero-point motion, and the mean coefficient is the thermal pressure over three times the modulus there.", "Wavevectors q are in the reciprocal axes of the conventional cell.", "The values leave out spin–orbit coupling.", "The remaining notes are on the crystal's structure and ground state.", "In a wide-gap oxide of Ti, V, Nb, Ta, Mo or W, the gap in r²SCAN is typically 0 to 15% below the measured edge of absorption, by our tests."], "structure": {"cell": {"a": 6.007, "b": 5.983, "c": 12.771, "beta": 103.52}, "sites": [["Li", "2e", 0, 0.109, 0.25], ["Li", "2e", 0, 0.6668, 0.25], ["Li", "2f", 0.5, 0.6199, 0.25], ["Li", "4g", 0.1249, 0.1253, 0.5828], ["Li", "4g", 0.1739, 0.3767, 0.0915], ["Li", "4g", 0.3248, 0.125, 0.9245], ["Ta", "2f", 0.5, 0.0903, 0.25], ["Ta", "4g", 0.3008, 0.3773, 0.4164], ["O", "4g", 0.0928, 0.386, 0.9119], ["O", "4g", 0.0964, 0.1393, 0.4207], ["O", "4g", 0.2595, 0.1136, 0.7451], ["O", "4g", 0.2711, 0.3612, 0.2583], ["O", "4g", 0.4291, 0.3878, 0.5746], ["O", "4g", 0.4352, 0.1413, 0.0919]], "relaxed_in": "r²SCAN", "starting_structure": "a calculated one from the Materials Project"}, "values": {"mean_linear_expansion_at_300_K_1e-6_per_K": 19.6, "expansion_by_axis_at_300_K_1e-6_per_K": {"a": 13.1, "b": 13.5, "c": 31}, "principal_expansions_at_300_K_1e-6_per_K": [13.1, 13.5, 32], "mean_linear_expansion_by_temperature_1e-6_per_K": {"100 K": 7.8, "200 K": 16.2, "300 K": 19.6, "400 K": 21, "500 K": 22, "700 K": null, "1000 K": null, "1300 K": null}, "mean_linear_expansion_from_300_to_1000_K_1e-6_per_K": null, "fully_quasi_harmonic_expansion_at_300_K_1e-6_per_K": 22, "mean_gruneisen_parameter_at_300_K": 1.68, "mean_frequency_by_third_of_the_modes_cm-1": {"lowest": 190, "middle": 343, "highest": 579}, "gruneisen_parameter_by_third_of_the_modes": {"lowest": 2.2, "middle": 1.7, "highest": 0.8}, "part_of_mean_expansion_by_third_of_the_modes_1e-6_per_K": {"lowest": 10.4, "middle": 7.0, "highest": 2.2}, "thermal_pressure_at_300_K_MPa_per_K": 5.6, "zero_point_swelling_percent_of_volume": 1.54, "volume_at_300_K_Å3_per_atom": 9.54, "density_at_300_K_g_per_cm3": 5.79, "static_bulk_modulus_GPa": 101, "bulk_modulus_at_0_K_GPa": 95, "bulk_modulus_at_300_K_GPa": 91, "heat_capacity_at_constant_pressure_at_300_K_J_per_K_mol_atoms": 19.5, "specific_heat_at_300_K_J_per_g_K": 0.587, "calculated_wavevectors": [{"at": "q = (0, 0, 1/2)", "percent_of_zone": 25.0, "modes_as_cm-1_and_gruneisen_parameter": [[50, 0.7], [50, 0.7], [51, 0.6], [51, 0.6], [63, 2.3], [63, 2.3], [97, 1.6], [97, 1.6], [101, 1.4], [101, 1.4], [113, 0.8], [113, 0.8], [139, 1.2], [139, 1.2], [163, 1.3], [163, 1.3], [174, 3.83], [174, 3.83], [183, 1.37], [183, 1.37], [193, 3.58], [193, 3.58], [205, 3.06], [205, 3.06], [210, 2.92], [210, 2.92], [219, 2.54], [219, 2.54], [223, 2.54], [223, 2.54], [233, 2.82], [233, 2.82], [235, 2.65], [235, 2.65], [240, 2.47], [240, 2.47], [246, 2.01], [246, 2.01], [250, 2.15], [250, 2.15], [252, 2.48], [252, 2.48], [256, 2.22], [256, 2.22], [264, 1.94], [264, 1.94], [264, 1.96], [264, 1.96], [272, 2.15], [272, 2.15], [278, 2.23], [278, 2.23], [281, 2.23], [281, 2.23], [285, 2.3], [285, 2.3], [291, 1.92], [291, 1.92], [298, 2.04], [298, 2.04], [301, 2.04], [301, 2.04], [314, 1.61], [314, 1.61], [315, 1.84], [315, 1.84], [318, 2.12], [318, 2.12], [324, 2.06], [324, 2.06], [332, 1.51], [332, 1.51], [346, 1.67], [346, 1.67], [346, 1.78], [346, 1.78], [352, 1.77], [352, 1.77], [359, 1.61], [359, 1.61], [366, 1.78], [366, 1.78], [373, 1.44], [373, 1.44], [376, 1.58], [376, 1.58], [387, 1.55], [387, 1.55], [389, 1.59], [389, 1.59], [399, 1.43], [399, 1.43], [405, 1.03], [405, 1.03], [421, 1.01], [421, 1.01], [427, 0.93], [427, 0.93], [438, 1.03], [438, 1.03], [444, 1.24], [444, 1.24], [447, 1.06], [447, 1.06], [458, 0.83], [458, 0.83], [472, 0.91], [472, 0.91], [495, 0.55], [495, 0.55], [499, 0.64], [499, 0.64], [505, 1.03], [505, 1.03], [512, 0.77], [512, 0.77], [525, 0.57], [525, 0.57], [538, 0.73], [538, 0.73], [566, 0.67], [566, 0.67], [588, 0.56], [588, 0.56], [621, 0.64], [621, 0.64], [624, 0.54], [624, 0.54], [666, 0.69], [666, 0.69], [682, 0.67], [682, 0.67], [694, 0.61], [694, 0.61], [702, 0.53], [702, 0.53], [735, 0.57], [735, 0.57], [777, 0.53], [777, 0.53], [788, 0.53], [788, 0.53], [801, 0.52], [801, 0.52]]}, {"at": "q = (1/2, 0, 1/2)", "percent_of_zone": 25.0, "modes_as_cm-1_and_gruneisen_parameter": [[65, 2.5], [65, 2.5], [71, 1.9], [71, 1.9], [82, 1.8], [82, 1.8], [86, 1.3], [86, 1.3], [107, 1.4], [107, 1.4], [111, 0.8], [111, 0.8], [147, 1.1], [147, 1.1], [169, 2.8], [169, 2.8], [175, 1.47], [175, 1.47], [182, 1.85], [182, 1.85], [197, 3.16], [197, 3.16], [205, 3.05], [205, 3.05], [221, 3.05], [221, 3.05], [227, 2.66], [227, 2.66], [231, 2.83], [231, 2.83], [233, 2.4], [233, 2.4], [240, 2.2], [240, 2.2], [247, 2.47], [247, 2.47], [248, 2.57], [248, 2.57], [255, 2.42], [255, 2.42], [257, 2.99], [257, 2.99], [258, 2.05], [258, 2.05], [266, 1.93], [266, 1.93], [271, 2.22], [271, 2.22], [277, 2.05], [277, 2.05], [277, 2.06], [277, 2.06], [286, 1.9], [286, 1.9], [290, 1.79], [290, 1.79], [294, 2.18], [294, 2.18], [305, 2.05], [305, 2.05], [311, 1.79], [311, 1.79], [319, 1.84], [319, 1.84], [323, 1.66], [323, 1.66], [325, 1.82], [325, 1.82], [335, 1.88], [335, 1.88], [340, 2.03], [340, 2.03], [352, 1.73], [352, 1.73], [354, 1.49], [354, 1.49], [365, 1.42], [365, 1.42], [368, 1.38], [368, 1.38], [369, 1.6], [369, 1.6], [373, 1.65], [373, 1.65], [382, 1.48], [382, 1.48], [384, 1.51], [384, 1.51], [391, 1.37], [391, 1.37], [398, 1.28], [398, 1.28], [410, 1.46], [410, 1.46], [412, 1.09], [412, 1.09], [427, 1.11], [427, 1.11], [434, 1.17], [434, 1.17], [441, 1.07], [441, 1.07], [443, 0.78], [443, 0.78], [451, 1.03], [451, 1.03], [460, 0.89], [460, 0.89], [478, 0.72], [478, 0.72], [484, 0.85], [484, 0.85], [488, 0.8], [488, 0.8], [505, 0.7], [505, 0.7], [524, 0.64], [524, 0.64], [532, 0.71], [532, 0.71], [572, 0.57], [572, 0.57], [588, 0.68], [588, 0.68], [595, 0.58], [595, 0.58], [620, 0.59], [620, 0.59], [656, 0.61], [656, 0.61], [676, 0.65], [676, 0.65], [681, 0.65], [681, 0.65], [689, 0.57], [689, 0.57], [762, 0.58], [762, 0.58], [779, 0.52], [779, 0.52], [805, 0.52], [805, 0.52], [812, 0.58], [812, 0.58]]}, {"at": "q = (0, 1/2, 1/2)", "percent_of_zone": 25.0, "modes_as_cm-1_and_gruneisen_parameter": [[65, 2.1], [65, 2.1], [71, 1.3], [71, 1.3], [79, 1.4], [79, 1.4], [101, 1.3], [101, 1.3], [107, 1.6], [107, 1.6], [117, 1.1], [117, 1.1], [144, 1.0], [144, 1.0], [165, 1.2], [165, 1.2], [171, 3.74], [171, 3.74], [185, 1.14], [185, 1.14], [206, 3.12], [206, 3.12], [213, 2.59], [213, 2.59], [219, 2.92], [219, 2.92], [222, 3.05], [222, 3.05], [231, 2.33], [231, 2.33], [238, 2.89], [238, 2.89], [239, 2.61], [239, 2.61], [243, 2.89], [243, 2.89], [244, 2.41], [244, 2.41], [254, 2.47], [254, 2.47], [259, 1.77], [259, 1.77], [264, 2.45], [264, 2.45], [269, 1.65], [269, 1.65], [269, 2.12], [269, 2.12], [277, 2.08], [277, 2.08], [282, 2.37], [282, 2.37], [288, 2.18], [288, 2.18], [290, 1.63], [290, 1.63], [292, 2.22], [292, 2.22], [294, 1.84], [294, 1.84], [310, 1.74], [310, 1.74], [317, 1.68], [317, 1.68], [320, 1.6], [320, 1.6], [326, 2.14], [326, 2.14], [335, 1.85], [335, 1.85], [342, 1.71], [342, 1.71], [345, 1.73], [345, 1.73], [355, 1.53], [355, 1.53], [356, 1.5], [356, 1.5], [362, 1.71], [362, 1.71], [365, 1.49], [365, 1.49], [374, 1.54], [374, 1.54], [383, 1.57], [383, 1.57], [386, 1.55], [386, 1.55], [401, 1.21], [401, 1.21], [401, 1.55], [401, 1.55], [408, 1.12], [408, 1.12], [422, 0.96], [422, 0.96], [426, 1.18], [426, 1.18], [429, 1.22], [429, 1.22], [434, 0.89], [434, 0.89], [444, 0.86], [444, 0.86], [454, 1.09], [454, 1.09], [463, 0.94], [463, 0.94], [471, 0.88], [471, 0.88], [486, 0.63], [486, 0.63], [490, 0.72], [490, 0.72], [513, 0.64], [513, 0.64], [520, 0.63], [520, 0.63], [528, 0.8], [528, 0.8], [581, 0.62], [581, 0.62], [586, 0.64], [586, 0.64], [591, 0.62], [591, 0.62], [617, 0.58], [617, 0.58], [638, 0.63], [638, 0.63], [657, 0.62], [657, 0.62], [685, 0.64], [685, 0.64], [730, 0.62], [730, 0.62], [768, 0.54], [768, 0.54], [779, 0.54], [779, 0.54], [791, 0.57], [791, 0.57], [813, 0.55], [813, 0.55]]}, {"at": "q = (1/2, 1/2, 1/2)", "percent_of_zone": 25.0, "modes_as_cm-1_and_gruneisen_parameter": [[81, 2.0], [81, 2.0], [92, 2.8], [92, 2.8], [96, 2.6], [96, 2.6], [110, 1.3], [110, 1.3], [112, 1.4], [112, 1.4], [113, 0.8], [113, 0.8], [155, 2.0], [155, 2.0], [167, 2.0], [167, 2.0], [176, 2.0], [176, 2.0], [180, 2.48], [180, 2.48], [193, 3.04], [193, 3.04], [206, 3.19], [206, 3.19], [206, 3.49], [206, 3.49], [214, 2.97], [214, 2.97], [229, 2.85], [229, 2.85], [237, 2.39], [237, 2.39], [245, 2.72], [245, 2.72], [247, 2.56], [247, 2.56], [252, 2.17], [252, 2.17], [253, 2.83], [253, 2.83], [261, 2.94], [261, 2.94], [268, 2.57], [268, 2.57], [278, 2.14], [278, 2.14], [279, 2.08], [279, 2.08], [285, 1.77], [285, 1.77], [286, 1.94], [286, 1.94], [294, 1.8], [294, 1.8], [297, 2.15], [297, 2.15], [299, 1.82], [299, 1.82], [312, 1.5], [312, 1.5], [318, 1.3], [318, 1.3], [320, 1.65], [320, 1.65], [325, 1.7], [325, 1.7], [333, 1.78], [333, 1.78], [338, 1.82], [338, 1.82], [348, 2.25], [348, 2.25], [350, 2.37], [350, 2.37], [351, 1.89], [351, 1.89], [355, 1.57], [355, 1.57], [359, 2.02], [359, 2.02], [367, 1.56], [367, 1.56], [371, 1.27], [371, 1.27], [380, 1.33], [380, 1.33], [384, 1.3], [384, 1.3], [390, 1.32], [390, 1.32], [397, 1.15], [397, 1.15], [409, 0.99], [409, 0.99], [416, 0.93], [416, 0.93], [423, 1.2], [423, 1.2], [427, 1.17], [427, 1.17], [434, 0.94], [434, 0.94], [436, 0.88], [436, 0.88], [447, 0.94], [447, 0.94], [454, 0.94], [454, 0.94], [477, 0.85], [477, 0.85], [486, 0.56], [486, 0.56], [488, 0.56], [488, 0.56], [490, 0.58], [490, 0.58], [528, 0.79], [528, 0.79], [534, 0.76], [534, 0.76], [560, 0.65], [560, 0.65], [584, 0.65], [584, 0.65], [602, 0.57], [602, 0.57], [613, 0.65], [613, 0.65], [639, 0.66], [639, 0.66], [642, 0.59], [642, 0.59], [681, 0.69], [681, 0.69], [737, 0.63], [737, 0.63], [772, 0.5], [772, 0.5], [783, 0.54], [783, 0.54], [786, 0.52], [786, 0.52], [798, 0.52], [798, 0.52]]}]}, "measured": ["Measured on Li3TaO4 (C2/c): volume 9.39 Å³/atom (diffraction).", "Measured on Li3TaO4 (C2/c): volume 9.43 Å³/atom (293 K, diffraction)."], "ground_state": {"method": "r²SCAN", "program": "dft", "energy_above_hull_meV_per_atom": 0, "magnetic_order": "none"}, "notes_on_the_results": {"notes": ["As a check, a set that samples the zone more coarsely (one special wavevector, in a supercell of 96 atoms) gives a mean coefficient of 20.2 × 10⁻⁶/K and a mean Grüneisen parameter of 1.73, both at 300 K. In one direction the two sets' coefficients differ by up to 3.6 × 10⁻⁶/K. Both sets were chosen by the learned potentials PET-OMAD and PET-MAD, which give 21.8 and 21.0 × 10⁻⁶/K for the mean coefficient at 300 K, on structures that the potentials relaxed and DFT didn't.", "By 700 K its length in one direction has changed by over 1.7%, beyond which this first-order theory isn't trusted. At face value, and if the crystal stays solid, its mean coefficients in 10⁻⁶/K are 22.9 at 700 K, 23.3 at 1000 K, 23.5 at 1300 K and an average of 22.4 from 300 to 1000 K, none of which is counted as a result.", "In the coarser set of wavevectors, the Grüneisen parameters of the groups of modes differ by up to 0.17, and their mean frequencies by up to 2%.", "No mode at these wavevectors has a negative Grüneisen parameter.", "In so low a symmetry the expansion's principal directions needn't be the cell's axes. That of the lowest coefficient lies at 2° to a, 90° to b and 74° to c, and that of the highest at 88° to a, 90° to b and 16° to c. At the rate that holds at 300 K, β changes by −0.33° for each 1000 K.", "In DFT the crystal has no imaginary mode at the wavevectors that were calculated for these numbers, near the volume that zero-point motion gives it. It is stable throughout the zone in the learned potentials PET-OMAD, PET-MAD and PET-OMat, on structures that the potentials relaxed and DFT didn't.", "A separate calculation of its harmonic spectrum, by frozen waves, found no imaginary mode at its own wavevectors."]}, "run_times": {"this_property": ["The learned potential PET-OMAD, relaxation, and quasi-harmonic phonons in supercells (48-atom unit cell): 8.7 min on 16 vCPUs (AMD EPYC).", "The learned potential PET-MAD, relaxation, and quasi-harmonic phonons in supercells (48-atom unit cell): 12 min on 16 vCPUs (AMD EPYC).", "The learned potential PET-OMat, relaxation, and quasi-harmonic phonons in supercells (48-atom unit cell): 10 min on 16 vCPUs (AMD EPYC).", "r²SCAN single point, 1540 runs: from 8 s (48 atoms, 60 k-points) to 65 s (96 atoms, 16 k-points) on 16 vCPUs, summing to 13 h.", "Together these used 214 vCPU-hours."]}}